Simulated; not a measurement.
{"material": "amorphous Ti₈₈Bi₁₂ oxide", "nominal_atomic_percent": {"Bi": 4.08, "O": 65.99, "Ti": 29.93}, "how_its_cells_were_made": "The learned potential PET-MAD-S 1.6 cooled 6 melts of about 100 atoms (starting temperature 2900 to 3500 K) at 63 to 77 K/ps, with its pressure corrected to DFT's, to 45% of their starting temperature, and then to 300 K in a few ps. VASP, in r²SCAN+rVV10 without spin, then relaxed each glass's atoms and volume at 0 K. Springs kept the hot anions from pairing. So fast a quench leaves more disorder than a real glass has, and the composition may really crystallise or unmix.", "cell": "Number 2 of 6. One cell's values scatter about the glass's.", "atoms_in_the_cell": {"Bi": 4, "O": 66, "Ti": 30}, "structure": {"method": "A learned potential's quench, last relaxed in r²SCAN+rVV10 by our DFT code.", "cubic_cell_side_angstrom": 10.559, "positions_angstrom": {"Bi": [[4.09, 2.73, 1.04], [0.85, 1.29, 9.25], [9.48, 4.03, 4.84], [7.42, 9.64, 9.07]], "O": [[5.18, 5.44, 7.41], [8.26, 6.91, 3.89], [4.84, 5.65, 3.22], [1.51, 7.38, 10.18], [9.48, 7.43, 6.39], [8.31, 9.6, 2.18], [9.44, 9.25, 4.71], [0.1, 9.78, 0.28], [0.09, 3.68, 2.4], [3.19, 0.68, 7.22], [7.66, 5.51, 5.76], [6.8, 1.24, 8.54], [2.57, 6.74, 2.5], [4.95, 10.11, 8.76], [6.24, 9.12, 0.3], [10.43, 0.26, 3.02], [7.08, 3.97, 8.66], [2.65, 4.2, 2.79], [9.35, 2.15, 8.77], [6.31, 2.53, 0.61], [5.75, 4.16, 4.96], [6.88, 7.96, 7.28], [1.1, 3.37, 9.62], [10.05, 5.24, 9.24], [1.92, 9.42, 2.3], [2.92, 5.12, 9.04], [9.07, 10.27, 7.36], [2.34, 3.44, 7.14], [5.14, 2.94, 2.88], [3.68, 8.29, 0.69], [0.44, 5.55, 0.95], [4.03, 7.67, 8.51], [8.6, 3.58, 0.47], [5.23, 2.91, 6.88], [1.23, 6.21, 7.26], [9.27, 1.33, 5.1], [4.75, 0.46, 3.99], [9.72, 8.15, 8.93], [8.58, 1.64, 2.38], [7.52, 4.44, 2.96], [8.25, 0.62, 10.45], [10.3, 7.76, 2.55], [2.17, 0.28, 4.56], [5.64, 0.57, 6.16], [0.9, 2.62, 4.58], [0.58, 1.38, 6.96], [5.9, 7.31, 5.11], [4.46, 5.98, 0.57], [7.91, 2.87, 6.41], [2.42, 1.62, 2.3], [4.33, 8.79, 3.29], [1.46, 8.16, 4.92], [4.32, 0.51, 1.29], [3.21, 5.58, 5.33], [0.13, 1.8, 0.82], [0.53, 5.56, 4.36], [2.65, 10.01, 9.79], [4.2, 8.78, 6.3], [6.44, 7.18, 2.34], [8.64, 7.04, 0.56], [4.17, 2.5, 9.07], [1.46, 9.11, 7.53], [6.97, 1.68, 3.99], [3.57, 2.59, 4.96], [10.28, 3.93, 6.81], [7.1, 9.52, 4.69]], "Ti": [[5.26, 9.39, 4.82], [7.98, 7.88, 5.45], [5.08, 1.26, 7.85], [2.03, 1.7, 5.75], [1.74, 9.02, 0.48], [10.16, 6.76, 10.15], [3.18, 9.49, 7.81], [9.25, 1.56, 6.97], [1.33, 5.5, 2.6], [7.06, 2.78, 2.34], [0.42, 8.98, 3.63], [10.21, 8.77, 7.33], [4.63, 9.76, 0.05], [3.87, 3.94, 7.96], [4.53, 7.12, 2.11], [6.61, 5.74, 3.95], [0.86, 4.55, 8.0], [3.24, 0.0, 3.02], [6.75, 4.24, 6.8], [1.63, 6.48, 5.53], [0.74, 1.97, 2.82], [9.39, 0.32, 1.18], [8.46, 0.3, 3.92], [10.35, 3.79, 0.47], [8.25, 7.77, 2.16], [3.34, 6.68, 9.9], [5.44, 2.03, 4.97], [5.29, 7.24, 6.96], [7.62, 2.63, 9.69], [3.87, 4.32, 4.16]]}}, "density": {"method": "The volume that VASP's r²SCAN+rVV10 gave after the learned potential's quench.", "known_error": "It was 4% from the measured density (root mean square) in 45 oxide glasses and dense films.", "g_per_cm3": 4.69}, "thermal_conductivity": {"method": "Calculated by the harmonic theory of Allen and Feldman, in r²SCAN+rVV10 without spin, by our plane-wave PAW DFT code. That relaxed the cell's atoms again at its volume, to 0.003 eV/Å, and found its force constants by perturbation theory, at 500 eV and Γ. They were interpolated to 4×4×4 wavevectors, with the long-ranged forces of the Born charges. A mode's diffusivity sums its couplings to the others by the heat flux, and we gave that sum's delta function a Gaussian's standard deviation of 1.2 meV, which is four spacings of the lower half of the modes. The modes have Bose–Einstein statistics, and the structure is frozen at every temperature. Anharmonicity, the long free paths of sound waves, any electrons' heat and a film's interfaces are left out.", "known_error": "It usually reads low, and it failed its check on films. For about 55 bulk oxide glasses at room temperature, it gave a median 0.8 of the measured value, and 0.65 to 1.1 for eight in ten. About a quarter of those were measured as diffusivities, which we multiplied by our own heat capacities. For 19 oxide and nitride films the median was 0.8 too, but that range was 0.5 to 1.6, and it predicted the changes between one laboratory's films no better than assuming none. In–Zn and In–Ga–Zn oxides read 0.45 to 0.75, and no oxide of Hf or Zr could be checked. Other temperatures are nearly unchecked, and the cold values can be much lower still, as Si₃N₄'s was at 100 K.", "cautions": ["Some of these results are doubtful; see the notes after them."], "at_300_k_w_per_m_k": 1.1, "along_x_y_and_z_at_300_k_w_per_m_k": [1.13, 1.06, 1.11], "by_temperature_w_per_m_k": {"100 K": 0.48, "150 K": 0.716, "200 K": 0.888, "250 K": 1.01, "300 K": 1.1, "400 K": 1.21, "500 K": 1.27, "600 K": 1.31}, "notes_on_the_results": {"cautions": ["In this cell, some interpolated modes away from Γ are imaginary, and are left out."]}}, "dielectric_response": {"method": "Perturbation theory in r²SCAN+rVV10 by our DFT code, on a shifted 2×2×2 mesh, with the ions' part from the harmonic modes at Γ. One soft mode can dominate that part in a cell.", "known_error": "These weren't themselves checked against measurements. In 356 oxide cells both constants were a median 2% above those of a method in VASP, whose static constant erred by about 25% against measured oxides. That one was 1.6 to 1.8 times too high for five of nine films with much La or Zr, and only 0.4 to 0.6 of the four highest measured constants, those of Nb₂O₅, SrTa₂O₆, LaLuO₃ and a bismuth borate.", "electronic_dielectric_constant": 5.67, "static_dielectric_constant": 42.5, "mean_born_charges_e": {"Bi": 4.74, "O": -2.7, "Ti": 5.31}}, "run_times": ["r²SCAN+rVV10 relaxation, perturbation theory with a field and Allen–Feldman sums in our DFT code (100 atoms): 549 s on 16 vCPUs (AMD EPYC)."]}